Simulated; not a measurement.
{"formula": "Ti2CoIr2PdAl2", "space_group": "P-4m2", "property": "Mössbauer parameters", "of": {"nucleus": "193Ir"}, "method": {"name": "r²SCAN", "program": "dft", "known_error": "These runs use the DFT code's usual PAW data, as the ground state did."}, "notes": ["The hyperfine field rests on the calculated magnetic order, leaves out its orbital and dipolar parts, which can be as large, and isn't given as a value. It has hardly been tested at this nucleus, and may be several times off.", "Spin–orbit coupling is left out, which can move the gradients at and beside Ir. In our tests it moved some heavy elements' by next to nothing, and Bi's in Bi₂Se₃ by over half.", "The gradients are those of the magnetic state, whose order, uneven filling of the orbitals or slight distortion can give a site a gradient or an asymmetry that the structure's symmetry forbids.", "The remaining notes are on the crystal's structure and ground state.", "r²SCAN puts the magnetic metals Cr, Fe and Co too low in energy beside many of their compounds, so one that has been made can seem unstable, most of all where that element is among its competing phases.", "r²SCAN can give a metal moments that are too large, or that the real one lacks, and can choose the wrong order."], "caution": "Some of these results are doubtful; see the notes after them.", "structure": {"cell": {"a": 4.272, "c": 6.155}, "sites": [["Ti", "2g", 0, 0.5, 0.2403], ["Co", "1a", 0, 0, 0], ["Ir", "1b", 0.5, 0.5, 0], ["Ir", "1d", 0, 0, 0.5], ["Pd", "1c", 0.5, 0.5, 0.5], ["Al", "2g", 0, 0.5, 0.7553]], "relaxed_in": "r²SCAN", "starting_structure": "a calculated one from the Open Quantum Materials Database"}, "values": {"sites": {"Ir1": {"isomer_shift_mm_per_s": 1.39, "quadrupole_splitting_mm_per_s": 1.53, "Vzz_1e21_V_per_m2": 9.92, "asymmetry": 0, "Vzz_axis": "along c", "contact_hyperfine_field_T": null}, "Ir2": {"isomer_shift_mm_per_s": 0.94, "quadrupole_splitting_mm_per_s": -1.22, "Vzz_1e21_V_per_m2": -7.91, "asymmetry": 0, "Vzz_axis": "along c", "contact_hyperfine_field_T": null}}, "mean_isomer_shift_mm_per_s": 1.16}, "ground_state": {"method": "r²SCAN", "program": "dft", "energy_above_hull_meV_per_atom": 14, "magnetic_order": "antiferromagnetic"}, "notes_on_the_results": {"notes": ["The parameters are for atoms at rest. Velocities are for the γ ray of 73 keV. The splitting has the sign of eQVzz, for the ground level's tabulated quadrupole moment Q of +751 mb (Stone, IAEA, INDC(NDS)-0833, 2021). A site's number counts its element's sites in the structure's order.", "At Ir1, a coarser mesh of k-points changes the quadrupole splitting by 0.08 mm/s.", "At Ir1 the calculation gives a contact hyperfine field of zero.", "At Ir2 the calculation gives a contact hyperfine field of size 35.2 T.", "By Löwdin's projections in the DFT code, Ir1's d orbitals hold 8.08 electrons, and dxy + dx²−y² − (dxz + dyz)/2 − dz² is −0.05, with z along the axis of Vzz; Ir2's d orbitals hold 8.12 electrons, and dxy + dx²−y² − (dxz + dyz)/2 − dz² is +0.04, with z along the axis of Vzz. These counts move charge from anions to cations, so they compare only between sites with like neighbours, and to about 0.03 electron. A positive imbalance makes Vzz more positive, but uneven p orbitals, which aren't counted, often outweigh it.", "The isomer shift is against Ir metal, from the density at the nucleus by a straight line that is fitted to the measured shifts of 7 sites. So few sites make the known error itself unsure, and five of them are complex ions, which we calculated in salts of our own choice."]}, "run_times": {"this_property": ["r²SCAN single point with electric field gradients (16 atoms, 864 k-points, spin-polarised): 3.4 min on 16 vCPUs (Intel Xeon).", "r²SCAN single point with electric field gradients on a coarser k-mesh as a check (16 atoms, 392 k-points, spin-polarised): 9.1 min on 4 vCPUs (Intel Xeon).", "r²SCAN single point (16 atoms, 384 k-points, spin-polarised): 68 s on 16 vCPUs (AMD EPYC).", "Together these used 1.8 vCPU-hours."]}}